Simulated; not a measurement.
{"formula": "Y2Zr3Ni2", "space_group": "C2/m", "property": "plasma frequency and Fermi velocity", "method": {"name": "r²SCAN", "program": "The DFT code and BoltzTraP2 26.3.1", "known_error": "In our tests on 28 metals, its plasma frequencies missed the measured ones by 13% in the median and were mostly too high, most of all in the magnets Fe and FeSn, at 1.7 and 2.6 times the measured."}, "notes": ["BoltzTraP2 interpolated the bands from 1009 irreducible k-points. The sums over the Fermi surface are at 300 K, without spin–orbit coupling. The plasma frequency is Drude's, unscreened. All electrons are taken to have one mean free path λ, which isn't calculated. Correlations that make electrons heavier are left out."], "values": {"plasma_frequency_eV": 2.86, "rms_fermi_velocity_1e5_m_per_s": 2.49, "resistivity_times_mean_free_path_1e-16_ohm_m2": 16.0, "lowest_plasma_frequency_eV": 2.15, "highest_plasma_frequency_eV": 3.18, "resistivity_times_mean_free_path_along_best_axis_1e-16_ohm_m2": 13.0, "resistivity_times_mean_free_path_along_worst_axis_1e-16_ohm_m2": 27.0}, "structure": {"cell": {"a": 11.418, "b": 3.439, "c": 8.399, "beta": 112.34}, "sites": [["Y", "4i", 0.3444, 0, 0.2017], ["Zr", "2a", 0, 0, 0], ["Zr", "4i", 0.118, 0, 0.4307], ["Ni", "4i", 0.3513, 0, 0.7782]], "relaxed_in": "r²SCAN", "starting_structure": "a calculated one from the Alexandria database"}, "ground_state": {"method": "r²SCAN", "program": "dft", "energy_above_hull_meV_per_atom": 63, "magnetic_order": "none"}, "notes_on_the_results": {"notes": ["The plasma frequency is 3.18 eV along b, 3.12 at 9° from the normal to the ab plane and 2.15 at 9° from a, with a root mean square of 2.86. On their own k-mesh, these sums have 1.10 states per eV and atom at the Fermi level.", "The resistivity times λ is 13.0 × 10⁻¹⁶ Ω m² along b, 13.6 at 5° from the normal to the ab plane and 27.0 at 5° from a, with a harmonic mean of 16.0."]}, "run_times": {"this_property": ["r²SCAN single point with band energies, 5 runs (7 atoms, 288 k-points): from 9 s (bands at 320 k-points) to 20 s (bands at 1,009 k-points) on 16 vCPUs (AMD EPYC), summing to 68 s.", "BoltzTraP2, band interpolation and Boltzmann transport, 3 runs (7 atoms, 8 bands): from 4 s (137 irreducible k-points) to 8 s (1,009 irreducible k-points) on 4 vCPUs (AMD EPYC), summing to 16 s.", "Together these used 19 vCPU-minutes."]}}